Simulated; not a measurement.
{"formula": "PdTiTe4", "space_group": "P2/m", "property": "magnetic ground state among collinear orders", "method": {"name": "r²SCAN+rVV10", "program": "dft", "known_error": "On metals with no moment on V to Ni or in an f shell in our tests, it told rightly whether a magnet has a net moment or is an antiferromagnet in 4 of 7, gave moments to 7 of 18 that have no magnetic order, and made weak magnets' moments several times too large. Its competing phases and elements may have used any of our builds. Put on one zero, their energies agreed within 0.13 meV per atom in nine of ten, but about one magnetic run in fifty ended in another state."}, "notes": ["The moments are spins alone, and a site's is that within a sphere whose radius is about 0.4 of its atom's shortest bond.", "The values with spin–orbit coupling rest on a further run, with no atom moved and the spins started along c. All the others leave it out.", "The polarisation is averaged over about 0.1 eV."], "caution": "Some of these results are doubtful; see the notes after them.", "values": {"magnetic_order": "ferromagnetic", "kind_of_order_is_decided_in_this_method": false, "net_moment_μB_per_formula_unit": 0.21, "magnetisation_T": 0.015, "site_moments_μB": {"Pd": 0.04, "Ti": 0.14}, "spin_polarisation_at_fermi_level_percent": 17, "with_spin_orbit": {"sizes_of_spin_moments_μB": {"Ti": 0.21}, "net_spin_moment_μB_per_formula_unit": 0.32}, "without_it_on_the_same_k_points": {"sizes_of_spin_moments_μB": {"Ti": 0.18}, "net_spin_moment_μB_per_formula_unit": 0.28}, "list_of_orders": [{"order": "parallel spins", "energy_meV_per_magnetic_atom": 0}, {"order": "no moments", "energy_meV_per_magnetic_atom": 1.2}]}, "structure": {"cell": {"a": 6.061, "b": 3.938, "c": 6.714, "beta": 90.28}, "sites": [["Pd", "1a", 0, 0, 0], ["Ti", "1f", 0, 0.5, 0.5], ["Te", "2m", 0.2675, 0, 0.3357], ["Te", "2n", 0.2465, 0.5, 0.8403]], "relaxed_in": "r²SCAN+rVV10", "starting_structure": "a calculated one from the Alexandria database"}, "ground_state": {"method": "r²SCAN+rVV10", "program": "dft", "energy_above_hull_meV_per_atom": 82}, "notes_on_the_results": {"notes": ["By their coarse meshes of k-points, the list's energies can be several meV off.", "The magnetic order is undecided, since the lowest states are too close to rank with confidence. The values are for one of them. DFT often gives a metal weak moments that the real one lacks, so this one's may not be real.", "No state is clearly lower than this one, of those found from nine collinear starts. The list's distances and energies, per Ti, are from rougher runs with fewer k-points, on the structure relaxed from parallel spins. With the two compared states relaxed and with the full k-points, the best other state lies 0.8 meV per Ti higher. One rougher run, whose opposed spins are slight within the atomic spheres, ended 1.5 meV per Ti below parallel spins, and isn't counted among the other states.", "Its states at the Fermi level have no value with spin–orbit coupling, since the ground state and the further runs with it and without it don't all have the same net moment, which may or may not be the coupling's doing."]}}